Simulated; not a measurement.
{"title": "On bare bixbyite Y₂O₃(111), Al(CH₃)₃ converts the oxide: one Y atom leaves with CH₃ ligands, and the rest of the reagent stays", "sort": "conversion", "process": "A model of a step in thermal atomic layer etching. Materials and reagents are varied systematically, so this pair needn't be a known or workable etch.", "surface": "bare bixbyite Y₂O₃(111). The reacting atom is one of the top Y atoms, chosen for its low coordination. It starts with 5 O as neighbours.", "notation": "Each energy is that of its equation's right side less the left, so it's negative where energy is released. What isn't in square brackets is a gas.", "series": [{"series": "On oxides, Al(CH₃)₃ converts the oxide: a metal atom leaves with CH₃ ligands, and the rest of the reagent stays", "what_changes": "the surface", "here": "bare bixbyite Y₂O₃(111)"}, {"series": "On the (111) face of a bixbyite oxide, Al(CH₃)₃ converts the oxide: a metal atom leaves with CH₃ ligands, and the rest of the reagent stays", "what_changes": "the compound", "here": "Y₂O₃"}, {"series": "On bare bixbyite Y₂O₃(111), a reagent converts the oxide: one Y atom leaves with CH₃ ligands, and the rest of the reagent stays", "what_changes": "the reagent", "here": "Al(CH₃)₃"}, {"series": "On bare bixbyite Y₂O₃(111), M(CH₃)₃ converts the oxide: one Y atom leaves with CH₃ ligands, and the rest of the reagent stays", "what_changes": "the central atom M", "here": "Al"}], "method": {"slab": "The slab was cut from the bulk crystal, with 3 trilayers, of which the lowest is held. Its back is bare and relaxed. For this record DFT relaxed all but the 40 held atoms of the slab's 120 (Y₄₈O₇₂), in a periodic cell of 14.97 by 14.97 Å at 120° (1.94 nm²) that is 27.5 Å high.", "dft": "Plane-wave PAW DFT in our DFT code, with a cutoff of 570 eV (around which the plane waves fade out), the Γ point alone, Gaussian smearing of 0.02 eV and a dipole correction. Each gas is one molecule in a box, at the same cutoff. Structures were converged on r²SCAN+rVV10's own forces, to 0.03 eV/Å unless a doubt says otherwise, by our optimiser, in which a learned potential only chooses the next point. Each energy is then a single point with a search for lower electronic states, magnetic ones included. The values in HSE06-D3(BJ), rev-vdW-DF2, RPBE and ωB97M-V are such single points on r²SCAN+rVV10's structures, and not those methods' own minima or saddles. RPBE has no dispersion term, so can put a state that dispersion binds, as it does a large adsorbed molecule, far too high. The values on a finer k-mesh are single points on the same structures.", "search": "Each changed surface was searched with the potential PET-MAD-S 1.6, learned from r²SCAN without spin, with D3(BJ) added, in 432 relaxations from random starts, short hot dynamics, ligands placed anew and hops of anions. Only forms in which every ligand is whole and bonded to some metal atom or the new centre, and no other metal atom has moved by over 1.6 Å, were counted. Those counts include a deeper search, from new starts and with more moves of anions, for the surface with 1 Al in place of its Y atom. Molecules' shapes and spins were searched with the learned potential OrbMol-v2. DFT relaxed the lowest one or few of each, and its own lowest is given. A lower form may exist."}, "known_errors": ["This sort of step hasn't been checked against measurements on surfaces.", "A search with twice the effort and another seed led DFT to a form of one of the changed surfaces over 0.1 eV lower in 11 of 46 repeated cases (by up to 1.33 eV). Those repeats were made without any deeper search. On halides, slabs with 1.5 to 2.1 times the atoms changed 12 cases' energies by 0.076 eV on average (2.1% of their mean size), and by at most 0.22. VASP, on the same structures and where it found the same total moments, changed 26 cases' energies by 0.035 eV on average (1.3% of their mean size), and by at most 0.18. A finer k-mesh changed 24 cases' energies by 0.007 eV on average (0.2% of their mean size), and by at most 0.08.", "With two or more ligands on the atom, one search alone can miss a far lower form. ", "Molecules and crystals passed our check of the changes between like cases, against measured or tabulated enthalpies, which include the vibrations that these energies lack. r²SCAN+rVV10's mean errors, with their shares of the enthalpies' mean size, were 0.17 eV (5%) for 19 sublimations of halides, 0.10 eV (9%) for 13 gaseous dimers and adducts, 0.31 eV (33%) for 9 gas reactions that each exchange two to four F for Cl (half of it from InF₃ alone) and 0.33 eV (35%) for 4 reactions that form gaseous acetylacetonates. In the first two groups its values mostly lie above the enthalpies. On r²SCAN+rVV10's structures the four shares were 4, 8, 50 and 52% in HSE06-D3(BJ); 11, 10, 39 and 46% in rev-vdW-DF2; 43, 42, 41 and 53% in RPBE; 4, 5, 35 and 24% in ωB97M-V.", "Energies are electronic ones, extrapolated to no smearing, with no zero-point, thermal or entropy terms and no spin–orbit coupling. They hold for this slab and coverage, and the slab's size wasn't varied for this case.", "These are differences between minima. No barrier was calculated, nor any decomposition of the ligands, and each gas is the one written molecule, though some would condense or form larger ones.", "A conversion counts from the free reagent and the bare surface, so it includes the binding of all that stays. The merely adsorbed reagent may lie far lower, so a negative value doesn't show that the oxide is etched."], "values": [{"quantity": "energy of the conversion", "definition": "[the starting surface] + Al(CH₃)₃ → [the surface with 1 Al in place of its Y atom] + Y(CH₃)₃", "eV": {"r²SCAN+rVV10": 3.5, "HSE06-D3(BJ)": 3.67, "rev-vdW-DF2": 3.45, "RPBE": 3.19, "ωB97M-V": 3.57, "r²SCAN+rVV10 on a finer k-mesh": 3.49}, "agreement": "The 4 methods with dispersion agree on the sign, and span 0.22 eV, or 6% of r²SCAN+rVV10's value. RPBE, without dispersion, has the same sign as r²SCAN+rVV10."}], "states": {"about": "All of these are r²SCAN+rVV10's, unless a key names another method. An atom's number is its place in the cell, and a bonded neighbour is any atom within about 1.3 times the sum of the covalent radii. A slab's gap and edges are those of the whole thin slab at its k-points, surface states and underside included, so they aren't the material's own. Where a molecule has no bound empty level, its LUMO is a state of its box. The dipole is the whole cell's, and is positive where its positive end is on top. Numbers differ from state to state. Positions are those of the reacting atom, its ligands and their bonded neighbours, or of the atoms around a vacancy, with the vacuum along +z.", "each": [{"state": "the starting surface", "formula": "Y₄₈O₇₂", "bonded_neighbours_Å": {"Y106": "O115 2.18, O80 2.20, O111 2.24, O109 2.24, O88 2.40"}, "bonds_that_tie_it_to_the_surface_Å": {"Y106": [2.18, 2.2, 2.24, 2.24, 2.4]}, "bader_charges_e": {"Y106": 2.19}, "gap_eV": {"r²SCAN+rVV10": 3.51, "HSE06-D3(BJ)": 4.38}, "band_edges_from_the_vacuum_eV": {"r²SCAN+rVV10": {"highest_filled": -5.7, "lowest_empty": -2.19}, "HSE06-D3(BJ)": {"highest_filled": -6.37, "lowest_empty": -1.99}}, "dipole_e_Å": 0.0, "positions_Å": "O80 9.28 3.36 11.06; O88 9.46 0.75 12.39; Y106 9.36 3.00 13.22; O109 7.29 2.23 13.59; O111 9.39 5.20 13.59; O115 11.37 2.33 13.72"}, {"state": "Al(CH₃)₃", "formula": "AlC₃H₉", "bonded_neighbours_Å": {"Al1": "C2 1.95, C10 1.95, C6 1.95"}, "bader_charges_e": {"Al1": 2.35, "C10": -0.75}}, {"state": "the surface with 1 Al in place of its Y atom", "formula": "AlY₄₇O₇₂", "other_starts_relaxed_by_dft_lie_higher_by_eV": [0.46], "bonded_neighbours_Å": {"Al120": "O114 1.83, O110 1.83, O80 1.84, O108 1.87"}, "bonds_that_tie_it_to_the_surface_Å": {"Al120": [1.83, 1.83, 1.84, 1.87]}, "bader_charges_e": {"Al120": 2.56}, "gap_eV": {"r²SCAN+rVV10": 3.26, "HSE06-D3(BJ)": 4.13}, "band_edges_from_the_vacuum_eV": {"r²SCAN+rVV10": {"highest_filled": -5.38, "lowest_empty": -2.12}, "HSE06-D3(BJ)": {"highest_filled": -6.05, "lowest_empty": -1.91}}, "dipole_e_Å": 0.09, "positions_Å": "O80 9.28 3.33 11.10; O108 7.70 2.44 13.32; O110 9.36 5.00 13.36; O114 11.00 2.52 13.31; Al120 9.35 3.22 12.93"}, {"state": "Y(CH₃)₃", "formula": "YC₃H₉", "bonded_neighbours_Å": {"Y1": "C6 2.33, C10 2.33, C2 2.33"}, "bader_charges_e": {"Y1": 1.97, "C2": -0.55, "C6": -0.55, "C10": -0.55}, "homo_lumo_gap_eV": {"r²SCAN+rVV10": 3.41, "HSE06-D3(BJ)": 3.9}, "positions_Å": "Y1 9.30 8.44 9.01; C2 7.37 7.20 9.49; H3 7.43 6.64 10.43; H4 6.53 7.90 9.60; H5 7.08 6.49 8.71; C6 9.71 9.83 10.83; H7 9.95 9.31 11.77; H8 10.51 10.57 10.66; H9 8.80 10.41 11.03; C10 8.83 9.79 7.17; H11 9.60 10.55 6.96; H12 8.64 9.25 6.24; H13 7.91 10.35 7.39"}]}, "run_times": ["r²SCAN+rVV10 relaxation in our DFT code, with the learned potential PET-MAD choosing the steps, 3 runs (120 atoms): 42 to 97 s each on 16 vCPUs (AMD EPYC, Intel Xeon).", "r²SCAN+rVV10 single point in our DFT code, with a search for lower electronic states, 5 runs (120 atoms): 119 to 580 s each on 16 vCPUs (AMD EPYC, Intel Xeon).", "search for low forms with the learned potential PET-MAD and D3(BJ), 3 runs (120 to 122 atoms): 1,461 to 3,117 s each on 16 vCPUs (AMD EPYC, Intel Xeon).", "search for low forms with the learned potential PET-MAD and D3(BJ), 2 runs (120 atoms): 1,470 to 2,345 s each on 32 vCPUs (AMD EPYC).", "rev-vdW-DF2 single point in our DFT code, with a search for lower electronic states, 2 runs (120 atoms): 75 to 97 s each on 16 vCPUs (AMD EPYC).", "RPBE single point in our DFT code, with a search for lower electronic states, 2 runs (120 atoms): 51 to 60 s each on 16 vCPUs (AMD EPYC).", "HSE06-D3(BJ) single point in our DFT code, with a search for lower electronic states, 2 runs (120 atoms): 18 to 19 s each on one H200.", "ωB97M-V single point in our DFT code, with a search for lower electronic states, 2 runs (120 atoms): 44 to 55 s each on one H200.", "search for a molecule's low forms with the learned potential OrbMol-v2, 2 runs (13 atoms): 18 to 22 s each on 8 vCPUs (AMD EPYC, Intel Xeon).", "r²SCAN+rVV10 relaxation of a molecule in our DFT code, with the learned potential OrbMol-v2 choosing the steps, 2 runs (13 atoms): 20 to 32 s each on 16 vCPUs (AMD EPYC).", "r²SCAN+rVV10 single point of a molecule in our DFT code, with a search for lower electronic states, 4 runs (13 atoms): 50 to 99 s each on 8 vCPUs (AMD EPYC).", "rev-vdW-DF2 single point of a molecule in our DFT code, with a search for lower electronic states, 2 runs (13 atoms): 33 to 47 s each on 8 vCPUs (AMD EPYC).", "RPBE single point of a molecule in our DFT code, with a search for lower electronic states, 2 runs (13 atoms): 19 to 24 s each on 8 vCPUs (AMD EPYC, Intel Xeon).", "HSE06-D3(BJ) single point of a molecule in our DFT code, with a search for lower electronic states (13 atoms): 41 s on 8 vCPUs (AMD EPYC).", "a run of our DFT code that needed more memory (13 atoms): 31 s on 8 vCPUs (AMD EPYC).", "ωB97M-V single point of a molecule in our DFT code, with a search for lower electronic states, 2 runs (13 atoms): 17 to 19 s each on one H200.", "HSE06-D3(BJ) single point of a molecule in our DFT code, with a search for lower electronic states (13 atoms): 9 s on one H200."]}